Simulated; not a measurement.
{"formula": "Ta3S5", "space_group": "P1", "property": "band gap", "method": {"name": "HSE06, without phonons or spin–orbit coupling, but for the values that name the coupling", "program": "dft", "known_error": "In our tests HSE06 closed several narrow gaps, of up to 0.3 eV, and an optical one of 0.75 eV. A zero can also be false where the real crystal has a lower symmetry."}, "notes": ["The calculation keeps the crystal's symmetry, so it could miss a gap that needs orbitals or charges to order, or atoms to pair."], "caution": "The crystal's structure or ground state is in some doubt; see the notes after the results.", "values": {"band_gap_eV": 0.0, "band_gap_with_spin_orbit_eV": 0.0}, "structure": {"cell": {"a": 5.796, "b": 7.132, "c": 7.891, "alpha": 108.34, "beta": 97.19, "gamma": 105.59}, "sites": [["Ta", "1a", 0, 0, 0], ["Ta", "1a", 0.0739, 0.3143, 0.78], ["Ta", "1a", 0.1974, 0.3949, 0.3997], ["Ta", "1a", 0.4051, 0.7927, 0.7963], ["Ta", "1a", 0.5998, 0.1948, 0.1924], ["Ta", "1a", 0.8027, 0.5905, 0.5953], ["S", "1a", 0.0356, 0.6508, 0.91], ["S", "1a", 0.1034, 0.9507, 0.6907], ["S", "1a", 0.2348, 0.0425, 0.2973], ["S", "1a", 0.303, 0.3566, 0.093], ["S", "1a", 0.451, 0.4371, 0.7016], ["S", "1a", 0.5007, 0.7469, 0.4939], ["S", "1a", 0.6341, 0.8428, 0.0991], ["S", "1a", 0.7022, 0.1538, 0.8893], ["S", "1a", 0.8192, 0.2231, 0.4875], ["S", "1a", 0.9029, 0.5516, 0.2956]], "relaxed_in": "r²SCAN", "starting_structure": "a guess, made by putting other elements into another crystal's structure, and relaxing or resizing it with learned potentials"}, "ground_state": {"method": "r²SCAN", "program": "dft", "energy_above_hull_meV_per_atom": 0, "band_gap_eV": 0.0, "band_gap_with_spin_orbit_eV": 0.0, "magnetic_order": "none"}, "notes_on_the_results": {"notes": ["The bands touch, cross or nearly do, so any gap is under 0.05 eV.", "The band edges aren't followed once the gap has closed, so how far the bands overlap or have crossed is unknown.", "When HSE06 is made self-consistent with spin–orbit coupling, any gap is still under 0.05 eV.", "The remaining notes are on the crystal's structure and ground state.", "The ground state's bands, in r²SCAN, touch or overlap only slightly, and that functional can close a real gap."]}, "run_times": {"this_property": ["HSE06 single point with band energies (16 atoms, 60 k-points, bands at 4 k-points): 41 s on 32 vCPUs (AMD EPYC).", "HSE06 single point (16 atoms, 60 k-points): 91 s on 32 vCPUs (AMD EPYC).", "HSE06+SOC single point with band energies (16 atoms, 60 k-points, bands at 3 k-points): 32 min on 32 vCPUs (AMD EPYC).", "Together these used 18 vCPU-hours."]}}